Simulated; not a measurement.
{"title": "an adsorbed RuCl₃ taking Cl from the terrace, and leaving as RuCl₄, on Ru(10-10) with 4 Cl on the cell's terrace", "sort": "a metal adatom's uptake of a ligand, and its desorption", "process": "chemical etching, by neutral molecules or atoms in a vacuum, with no ions, light or solvent", "equation": "*RuCl₃ + *Cl → RuCl₄(g)", "notation": "A star marks an atom or group that is bound to the metal, and (g) one molecule in the gas. The adatom is written with every ligand that touches it, whether or not that also touches the terrace.", "surface": "Ru(10-10), with one Ru adatom as *RuCl₃, and 4 further Cl on the terrace in each cell (4.4 per nm²). A learned potential relaxed 240 arrangements, and DFT 6 of the lowest that have just those ligands on the adatom, a further Cl near it and a whole terrace. The lowest that kept those ligands and the terrace in DFT is used, and another form may be lower.", "series": [{"series": "A metal's adatom takes a ligand from the terrace and desorbs (the element that it takes: Cl; the atoms of that element that it already has: 3; its other ligands, which are O atoms: 0; the atoms of that element on the cell's terrace: 4)", "what_changes": "the metal and its face", "here": "Ru on Ru(10-10)"}, {"series": "A metal's adatom takes a ligand from the terrace and desorbs (the metal and its face: Ru on Ru(10-10); the atoms of that element that it already has: 3; its other ligands, which are O atoms: 0; the atoms of that element on the cell's terrace: 4)", "what_changes": "the element that it takes", "here": "Cl"}, {"series": "A metal's adatom takes a ligand from the terrace and desorbs (the metal and its face: Ru on Ru(10-10); the element that it takes: Cl; its other ligands, which are O atoms: 0; the atoms of that element on the cell's terrace: 4)", "what_changes": "the atoms of that element that it already has", "here": 3}, {"series": "A metal's adatom takes a ligand from the terrace and desorbs (the metal and its face: Ru on Ru(10-10); the element that it takes: Cl; the atoms of that element that it already has: 3; its other ligands, which are O atoms: 0)", "what_changes": "the atoms of that element on the cell's terrace", "here": 4}], "method": {"slab": "The slab was cut from the bulk crystal, with 8 atomic layers. The lowest 4 are held at the bulk's places. For this record DFT relaxed all but the 32 held atoms of the slab's 72 (Ru₆₅Cl₇), in a periodic cell of 10.79 by 10.07 Å at 122° (0.92 nm²) that is 22.5 Å high.", "dft": "Plane-wave PAW DFT, with a cutoff of 510 eV (around which the plane waves fade out), a 3×3 mesh of k-points centred on Γ, Gaussian smearing of 0.2 eV and a dipole correction. Each gas is one molecule in a box, at the same cutoff. Structures were converged on r²SCAN+rVV10's own forces, to 0.03 eV/Å unless a doubt says otherwise, by our optimiser, in which a learned potential only chooses the next point. Each energy is then a single point with a search for lower electronic states, magnetic ones included.", "search": "Paths were searched with the potential PET-MAD (PET-MAD-S 1.6, learned from r²SCAN without spin), with D3(BJ) added. From 6 choices of reacting atoms it relaxed 391 poses with the bonds half made, tried to climb from 23 of them to saddles, and drove the bonds from 40 other starts, and found 34 paths, repeats included. The choices were of these sorts: with Cl pulled along the terrace; with Cl pulled off the terrace. 8 of the lowest paths were then tried in DFT. The record gives the lowest, preferring those without side reactions. Each saddle has a negative curvature in DFT, and was followed down on both sides. A lower path, or another reaction altogether, may exist. Beside those counts, a second search from 55 new starts, with another learned potential, offered DFT two further paths.", "zero_point_terms": "They are harmonic, from the vibrations of 15 atoms at and around the reacting bonds, with all the others held.", "warnings": "The optimiser's points go through the program's interface for dynamics, which can warn of a trajectory's energy whenever the search jumps to an unrelated structure. A real change of electronic state at a given structure shows against its single point, and is then listed as a doubt."}, "known_errors": ["This sort of step hasn't been checked against measurements. In a related check of 14 measured bonds of H, O, Cl and I atoms to metals, r²SCAN+rVV10 overbound by a mean 12% (28% in the four with a halogen), where RPBE erred by 5%.", "In 25 such steps whose site and path were searched again, from other seeds and harder, the barrier moved by a mean 0.09 eV (16%). It fell by 0.1 to 0.2 eV in four, and rose by 0.1 to 0.5 eV in six. ", "Energies are electronic ones, extrapolated to no smearing, with no zero-point, thermal or entropy terms and no spin–orbit coupling. They hold for this slab and coverage, and the slab's size wasn't varied for this case.", "The adatom stands for one that a step edge, an ion or earlier etching has supplied, and the cost of making it isn't included. Real metals often etch through a thicker reacted layer, or as dimers and trimers, which weren't calculated."], "doubts": ["The leaving molecule has an open shell, for which semilocal DFT without spin–orbit coupling is less sure. That bears only on the energies to the gas.", "Some of these results are doubtful; see the notes after them."], "reacting_bonds": {"mechanism_searched": "The adatom binds one more Cl, which may also stay bound to the terrace. The path ends at the adsorbed RuCl₄, if that has a minimum, and the desorption is then given only as an energy.", "bonds_to_form": ["Ru65–Cl70"], "bonds_free_to_break_or_stay": ["Ru64–Cl70", "Ru50–Cl70", "Ru56–Cl70"]}, "outcome": "One saddle was found on the path. The step's largest rise is from the surface before the step to the products apart. The path's end is barely a minimum, and would hardly last. Another ligand's bond also changes on the way, so the path isn't that of this uptake alone. The barrier counts from before a move of 2.4 Å to the path's start, whose own saddle wasn't located. At the path's end the new ligand is on 2 terrace atoms.", "values": [{"quantity": "barrier, on a path with further reactions", "definition": "The energy of the saddle less that of the surface before the step. The path itself starts 0.22 eV above the latter, and no barrier between those two was calculated.", "eV": {"r²SCAN+rVV10": 0.29, "rev-vdW-DF2": 0.34, "RPBE": 0.51}, "agreement": "The slab's 2 methods with dispersion span 0.05 eV, or 17% of r²SCAN+rVV10's value.", "zero_point_term_to_add_eV": {"r²SCAN+rVV10": -0.01}}, {"quantity": "reverse barrier, with further reactions", "definition": "The energy of the saddle less that of the path's end. It isn't that of the equation as written, since other bonds have changed too (in the path's end, Ru65–Cl68 parted).", "eV": {"r²SCAN+rVV10": 0.02, "rev-vdW-DF2": 0.0, "RPBE": 0.0}, "agreement": "The slab's 2 methods with dispersion span 0.02 eV.", "zero_point_term_to_add_eV": {"r²SCAN+rVV10": 0.0}}, {"quantity": "largest rise", "definition": "Each method's own largest rise from one state to a later one, between the reactants and the products, among the states that it calculated. In r²SCAN+rVV10 it's from the surface before the step to the products apart.", "eV": {"r²SCAN+rVV10": 7.07, "rev-vdW-DF2": 6.78, "RPBE": 4.03}, "agreement": "The slab's 2 methods with dispersion span 0.29 eV, or 4% of r²SCAN+rVV10's value.", "zero_point_term_to_add_eV": {"r²SCAN+rVV10": -0.04}}, {"quantity": "reaction energy", "definition": "The energy of the products apart less that of the surface before the step. It's negative where the step releases energy. The surface after is the lowest of 3 relaxed forms.", "eV": {"r²SCAN+rVV10": 7.07, "rev-vdW-DF2": 6.78, "RPBE": 4.03}, "agreement": "The slab's 2 methods with dispersion agree on the sign, and span 0.29 eV, or 4% of r²SCAN+rVV10's value. RPBE, without dispersion, has the same sign as r²SCAN+rVV10.", "zero_point_term_to_add_eV": {"r²SCAN+rVV10": -0.04}}, {"quantity": "reaction energy before anything leaves, with further reactions", "definition": "The energy of the path's end less that of the surface before the step. The path's end may not be the adsorbed product's lowest form. It isn't that of the equation as written, since other bonds have changed too (in the path's end, Ru65–Cl68 parted).", "eV": {"r²SCAN+rVV10": 0.27, "rev-vdW-DF2": 0.35, "RPBE": 0.51}, "zero_point_term_to_add_eV": {"r²SCAN+rVV10": 0.0}}, {"quantity": "desorption energy of what leaves, with further reactions", "definition": "The energy of the products apart less that of the path's end. It includes the surface's relaxation afterwards, and no barrier to it was searched for. The path's end may not be the adsorbed product's lowest form. It isn't that of the equation as written, since other bonds have changed too (in the path's end, Ru65–Cl68 parted).", "eV": {"r²SCAN+rVV10": 6.8, "rev-vdW-DF2": 6.43, "RPBE": 3.53}, "agreement": "The slab's 2 methods with dispersion agree on the sign, and span 0.37 eV, or 5% of r²SCAN+rVV10's value. RPBE, without dispersion, has the same sign as r²SCAN+rVV10.", "zero_point_term_to_add_eV": {"r²SCAN+rVV10": -0.04}}, {"quantity": "reaction energy to the lowest adsorbed product found", "definition": "The energy of the lowest adsorbed product of a separate search, to which no path was calculated, less that of the surface before the step. In it the adatom is on 4 terrace atoms, and has Cl at 2.39 Å (on 1 terrace atom), Cl at 2.39 Å (on 1 terrace atom), Cl at 2.40 Å (on 1 terrace atom) and Cl at 2.40 Å (on 1 terrace atom).", "eV": {"r²SCAN+rVV10": 0.1, "rev-vdW-DF2": 0.03, "RPBE": 0.04}, "agreement": "The slab's 2 methods with dispersion agree on the sign, and span 0.07 eV. RPBE, without dispersion, has the same sign as r²SCAN+rVV10."}, {"quantity": "desorption energy from the lowest adsorbed product found", "definition": "The energy of the products apart less that of this adsorbed product. No barrier to it was searched for.", "eV": {"r²SCAN+rVV10": 6.97, "rev-vdW-DF2": 6.74, "RPBE": 4.0}, "agreement": "The slab's 2 methods with dispersion agree on the sign, and span 0.23 eV, or 3% of r²SCAN+rVV10's value. RPBE, without dispersion, has the same sign as r²SCAN+rVV10."}], "notes": ["In the surface after the step the other adsorbed Cl atoms are in the lowest arrangement that was relaxed for this record, so the energies to the gas include their rearranging.", "rev-vdW-DF2's values are less sure, since the program warned of the path's end (unconfirmed state).", "In rev-vdW-DF2 the atoms' moments differ much from r²SCAN+rVV10's in the surface before the step, the saddle, the path's end and the surface after the step.", "RPBE's values are less sure, since the program warned of the surface before the step and the path's end (unconfirmed state).", "In RPBE the atoms' moments differ much from r²SCAN+rVV10's in the surface before the step, the saddle, the path's end and the surface after the step."], "states": {"about": "All of these are r²SCAN+rVV10's, unless a key names another method. An atom's number is its place in the cell, and a bonded neighbour is any atom within about 1.3 times the sum of the covalent radii, which at a saddle can be a mere contact. Energies count from the surface before the step, with any arriving gas far away. An imaginary wavenumber is from DFT's curvature along a direction that the optimiser's model gave, so its size is a lower limit. Atoms' moments are Hirshfeld's. Where a molecule has no bound empty level, its LUMO is a state of its box. A d band's centre is taken from 10 eV below the Fermi level to 5 eV above. The dipole is the whole cell's, and is positive where its positive end is on top.", "in_order": [{"state": "the surface before the step", "is": "a minimum", "energy_eV": 0.0, "lengths_Å": {"Ru65–Cl70": 4.74, "Ru64–Cl70": 2.51, "Ru50–Cl70": 2.51, "Ru56–Cl70": 2.58}, "bonded_neighbours_Å": {"Ru50": "Cl70 2.51, 10 Ru at 2.58 to 2.74", "Ru56": "Cl70 2.58, 10 Ru at 2.60 to 2.74", "Ru64": "Cl69 2.44, Cl70 2.51, 8 Ru at 2.62 to 2.75", "Ru65": "Ru55 2.41, Ru62 2.57, Ru63 2.62, Ru49 2.91, Cl66 2.42, Cl67 2.46, Cl68 2.49", "Cl70": "Ru50 2.51, Ru64 2.51, Ru61 2.53, Ru56 2.58"}, "bader_charges_e": {"Ru50": 0.13, "Ru56": 0.1, "Ru64": 0.23, "Ru65": 0.56, "Cl70": -0.44}, "moments_muB": {"cell": 0.53, "Ru50": -0.11, "Ru56": -0.02, "Ru64": -0.12, "Ru65": 1.27, "Cl70": -0.01}, "work_function_eV": 5.34, "d_band_centres_from_the_fermi_level_eV": {"Ru50": -2.05, "Ru56": -2.06, "Ru64": -1.94, "Ru65": -1.72}, "cell's_moment_by_method_muB": {"r²SCAN+rVV10": 0.5, "rev-vdW-DF2": 0.0, "RPBE": 0.4}, "dipole_e_Å": -0.23}, {"state": "the path's start", "is": "a minimum", "energy_eV": 0.22, "lengths_Å": {"Ru65–Cl70": 3.74, "Ru64–Cl70": 2.42, "Ru50–Cl70": 3.69, "Ru56–Cl70": 2.52}, "other_bonds_since_the_reactants": "Ru54–Cl72, Ru57–Cl67, Ru60–Cl66, Ru62–Cl70 and Ru63–Cl68 formed, and Ru61–Cl70, Ru62–Cl66 and Ru63–Cl67 parted"}, {"state": "the saddle", "is": "a saddle", "energy_eV": 0.29, "lengths_Å": {"Ru65–Cl70": 2.97, "Ru64–Cl70": 2.47, "Ru50–Cl70": 4.27, "Ru56–Cl70": 3.24}, "angles_deg": {"Ru64–Cl70–Ru65": 87, "Ru50–Cl70–Ru65": 120, "Ru56–Cl70–Ru65": 108}, "imaginary_wavenumber_per_cm": 31, "bonded_neighbours_Å": {"Ru50": "10 Ru at 2.59 to 2.73", "Ru56": "10 Ru at 2.60 to 2.71", "Ru64": "Cl70 2.47, Cl69 2.53, 8 Ru at 2.60 to 2.71", "Ru65": "Cl67 2.42, Cl66 2.43, Cl68 2.81, Ru55 2.58, Ru63 2.60, Ru49 2.60, Ru62 2.60", "Cl70": "Ru62 2.42, Ru64 2.47"}, "bader_charges_e": {"Ru50": 0.06, "Ru56": 0.06, "Ru64": 0.23, "Ru65": 0.57, "Cl70": -0.48}, "moments_muB": {"cell": 1.37, "Ru50": -0.13, "Ru56": -0.1, "Ru64": -0.12, "Ru65": 1.63, "Cl70": 0.03}, "work_function_eV": 5.17, "dipole_e_Å": -0.14, "other_bonds_since_the_reactants": "Ru54–Cl72, Ru57–Cl67, Ru60–Cl66, Ru62–Cl70 and Ru63–Cl68 formed, and Ru61–Cl70, Ru62–Cl66 and Ru63–Cl67 parted"}, {"state": "the path's end", "is": "a minimum", "energy_eV": 0.27, "lengths_Å": {"Ru65–Cl70": 2.65, "Ru64–Cl70": 2.53, "Ru50–Cl70": 4.46, "Ru56–Cl70": 3.45}, "bonded_neighbours_Å": {"Ru50": "10 Ru at 2.58 to 2.73", "Ru56": "10 Ru at 2.58 to 2.72", "Ru64": "Cl70 2.53, Cl69 2.62, 8 Ru at 2.58 to 2.71", "Ru65": "Cl67 2.42, Cl66 2.46, Cl70 2.65, Ru49 2.59, Ru62 2.59, Ru55 2.59, Ru63 2.62", "Cl70": "Ru62 2.42, Ru64 2.53, Ru65 2.65"}, "bader_charges_e": {"Ru50": 0.07, "Ru56": 0.05, "Ru64": 0.21, "Ru65": 0.59, "Cl70": -0.48}, "moments_muB": {"cell": 1.04, "Ru50": -0.18, "Ru56": -0.1, "Ru64": -0.37, "Ru65": 1.59, "Cl70": 0.04}, "work_function_eV": 5.19, "dipole_e_Å": -0.15, "other_bonds_since_the_reactants": "Ru54–Cl72, Ru57–Cl67, Ru60–Cl66, Ru62–Cl70 and Ru63–Cl68 formed, and Ru61–Cl70, Ru62–Cl66 and Ru63–Cl67 parted"}, {"state": "the surface after the step", "is": "a minimum", "bonded_neighbours_Å": {"Ru50": "10 Ru at 2.60 to 2.69", "Ru56": "10 Ru at 2.62 to 2.70", "Ru64": "Cl72 2.39, 8 Ru at 2.62 to 2.72"}, "bader_charges_e": {"Ru50": 0.06, "Ru56": 0.0, "Ru64": 0.13}, "moments_muB": {"cell": 0.0, "Ru50": 0.0, "Ru56": 0.01, "Ru64": -0.45}, "work_function_eV": 5.38, "cell's_moment_by_method_muB": {"r²SCAN+rVV10": 0.0, "rev-vdW-DF2": 0.0, "RPBE": 0.0}, "dipole_e_Å": -0.25}, {"state": "the leaving gas", "is": "a molecule of RuCl₄", "lengths_Å": {"Ru65–Cl70": 2.23}, "bonded_neighbours_Å": {"Ru65": "Cl66 2.23, Cl70 2.23, Cl68 2.23, Cl67 2.23", "Cl70": "Ru65 2.23"}, "bader_charges_e": {"Ru65": 1.43, "Cl70": -0.36}, "moments_muB": {"molecule": 4.0, "Ru65": 2.68, "Cl66": 0.33, "Cl67": 0.33, "Cl68": 0.33}, "homo_lumo_gap_eV": {"r²SCAN+rVV10": 1.31}}]}, "structures": {"about": "Positions in Å of the reacting groups and the atoms that hold them, with the vacuum along +z. The minima and saddles are r²SCAN+rVV10's. The slab is periodic in its plane, so two bonded atoms may be printed a cell apart.", "the path's start": "Ru49 4.01 5.34 13.00; Ru50 1.33 9.58 12.93; Ru55 1.35 5.28 12.97; Ru56 4.06 1.07 13.01; Ru57 5.40 7.39 13.80; Ru60 0.00 3.24 13.83; Ru61 0.00 7.42 13.71; Ru62 2.72 3.23 13.74; Ru63 2.63 7.44 13.70; Ru64 5.41 3.19 13.78; Ru65 2.59 5.35 15.22; Cl66 0.72 4.20 15.96; Cl67 4.51 6.46 15.89; Cl68 1.28 7.82 15.75; Cl70 4.10 1.93 15.37", "the saddle": "Ru49 4.02 5.35 13.00; Ru50 1.32 9.58 12.95; Ru55 1.35 5.28 12.98; Ru56 4.07 1.06 12.95; Ru57 5.40 7.40 13.84; Ru60 0.01 3.25 13.85; Ru61 -0.01 7.45 13.71; Ru62 2.71 3.20 13.71; Ru63 2.64 7.44 13.70; Ru64 5.37 3.13 13.80; Ru65 2.64 5.33 15.21; Cl66 0.66 4.18 16.03; Cl67 4.55 6.57 16.01; Cl68 1.26 7.71 15.74; Cl70 3.92 2.70 15.74", "the path's end": "Ru49 4.03 5.35 13.00; Ru50 1.32 9.58 12.95; Ru55 1.36 5.28 12.99; Ru56 4.07 1.06 12.95; Ru57 5.40 7.40 13.84; Ru60 0.01 3.25 13.85; Ru61 -0.01 7.45 13.71; Ru62 2.71 3.18 13.69; Ru63 2.64 7.43 13.72; Ru64 5.37 3.13 13.78; Ru65 2.69 5.28 15.21; Cl66 0.59 4.27 15.99; Cl67 4.53 6.63 16.02; Cl68 1.24 7.82 15.72; Cl70 3.86 2.97 15.81"}, "notes_on_the_results": {"doubts": ["In r²SCAN+rVV10 this slab is slightly lower with weak magnetic moments, which are probably an artefact of the functional.", "The program warned of the electronic state or energy of the lowest adsorbed product (unconfirmed state).", "By the path's start, Ru65–Cl68 parted too. The equation doesn't show that, and the energies include it.", "The program warned of the electronic state or energy of the surface before the step (unconfirmed state).", "The program warned of the electronic state or energy of the path's end (unconfirmed state).", "The relaxation of the leaving gas ran out of steps, with a largest force of 0.04 eV/Å."]}, "run_times": ["search for an adatom's site with the learned potential PET-MAD and D3(BJ), 2 runs (72 atoms): 506 to 547 s each on 16 vCPUs (AMD EPYC).", "r²SCAN+rVV10 relaxation, with the learned potential PET-MAD choosing the steps, 19 runs (67 to 72 atoms): 197 to 3,462 s each on 16 vCPUs (AMD EPYC, AMD EPYC 9755, Intel Xeon, Intel Xeon 6975P-C).", "r²SCAN+rVV10 single point, with a search for lower electronic states, 22 runs (67 to 72 atoms): 2,006 to 8,401 s each on 16 vCPUs (AMD EPYC, AMD EPYC 9755, Intel Xeon, Intel Xeon 6975P-C).", "r²SCAN+rVV10 relaxations of a molecule in the DFT code, from several shapes and spins (5 atoms): 979 s on 8 vCPUs (AMD EPYC).", "starts for a second search with the learned potential PET-MAD and D3(BJ), 2 runs (72 atoms): 151 to 153 s each on 8 vCPUs (Intel Xeon).", "searches for saddles and their ends with a learned potential, and not DFT, 2 runs (72 atoms): 14 to 27 s each on one shared H100.", "single points on a second search's paths with the learned potential PET-MAD and D3(BJ), 2 runs (72 atoms): 100 to 103 s each on 4 vCPUs (Intel Xeon).", "search for the step's paths with the learned potential PET-MAD and D3(BJ), 2 runs (72 atoms): 655 to 1,126 s each on 16 vCPUs (Intel Xeon).", "r²SCAN+rVV10 search for saddles and their ends in the DFT code, with the learned potential PET-MAD choosing the steps (72 atoms): 45,735 s on 16 vCPUs (AMD EPYC 9755).", "relaxations with the learned potential PET-MAD and D3(BJ) (67 atoms): 327 s on 8 vCPUs (Intel Xeon).", "r²SCAN+rVV10 relaxation of a molecule in the DFT code, with the learned potential PET-MAD choosing the steps, 3 runs (5 atoms): 146 to 207 s each on 8 vCPUs (AMD EPYC, AMD EPYC 9755).", "r²SCAN+rVV10 single point of a molecule in the DFT code, with a search for lower electronic states, 2 runs (5 atoms): 45 to 118 s each on 8 vCPUs (AMD EPYC, AMD EPYC 9755).", "rev-vdW-DF2 single point of a molecule in the DFT code, with a search for lower electronic states (5 atoms): 43 s on 8 vCPUs (AMD EPYC).", "RPBE single point of a molecule in the DFT code, with a search for lower electronic states (5 atoms): 22 s on 8 vCPUs (AMD EPYC).", "rev-vdW-DF2 single point, with a search for lower electronic states, 2 runs (72 atoms): 458 to 589 s each on 16 vCPUs (AMD EPYC 9755, Intel Xeon 6975P-C).", "RPBE single point, with a search for lower electronic states, 2 runs (72 atoms): 474 to 929 s each on 16 vCPUs (AMD EPYC 9755, Intel Xeon 6975P-C).", "rev-vdW-DF2 single points on 3 structures in the DFT code, with a search for lower electronic states (72 atoms): 2,758 s on 16 vCPUs (AMD EPYC 9755).", "RPBE single points on 3 structures in the DFT code, with a search for lower electronic states (72 atoms): 2,609 s on 16 vCPUs (AMD EPYC 9755).", "r²SCAN+rVV10 force constants by finite differences in the DFT code, 4 runs (67 to 72 atoms): 5,886 to 9,887 s each on 16 vCPUs (AMD EPYC 9755, Intel Xeon 6975P-C).", "r²SCAN+rVV10 force constants by finite differences in the DFT code (5 atoms): 227 s on 8 vCPUs (AMD EPYC)."]}